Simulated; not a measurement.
{"series": "Capture at the (+2/+1) level of v_C in diamond, alone and with a neighbouring defect", "what_changes": "the neighbour", "about": "These values are gathered from the members' own records, and the series may have further members that aren't given here. A pair of members is compared in the methods that have both. The methods disagree on it if two put it in opposite orders, each by more than any stated margin, and it's otherwise too close to tell if one is within that margin. Signs are counted likewise. A percentage is null where the mean size is within the margin. Agreement between methods doesn't show that they're right.", "quantities": [{"quantity": "the level above the valence band, in eV", "methods_and_checks": ["DFT, in supercells of 120 to 224 sites, with the screened hybrid HSE06, r²SCAN with 1/ε∞ of exact exchange (DD-r²SCAN), the middle-range hybrid HISS and plain r²SCAN. Each has its own band edges and its own curves, along the line between the two charges' minima. A small v is a vacancy. HSE06's levels passed their lab check, missing 55 measured ones, mostly in Si, Ge and GaN, by 0.13 eV on average (10% of the gap), while HISS's and r²SCAN's failed it. HSE06's differences within a host missed by 0.14 eV, nearly their own mean size, its only three in oxides were about 0.4 eV too shallow, and no gate oxide or silicon nitride was checked."], "members": [{"member": "v_C", "note": "It's outside the gap in r²SCAN.", "HSE06": 0.27, "DD-r²SCAN": 0.23, "HISS": 0.3, "r²SCAN": -0.12}, {"member": "v_C–v_C", "note": "Its own record has further notes. It's outside the gap in r²SCAN.", "HSE06": 0.29, "DD-r²SCAN": 0.18, "HISS": 0.19, "r²SCAN": -0.16}, {"member": "O_C–v_C", "note": "Its own record has further notes. It's outside the gap in r²SCAN.", "HSE06": 0.31, "DD-r²SCAN": 0.19, "HISS": 0.16, "r²SCAN": -0.05}], "agreement": {"margin": 0.03, "all methods": {"on_each_member's_sign": {"agree": 0, "disagree": 3}, "on_each_pair's_order": {"agree": 0, "disagree": 1, "too_close_to_tell": 2}}, "DD-r²SCAN against HSE06": {"on_each_member's_sign": {"agree": 3, "disagree": 0}, "on_each_pair's_order": {"agree": 0, "disagree": 1, "too_close_to_tell": 2}, "mean_difference": -0.09, "mean_absolute_difference_as_percent_of_the_mean_size": 31.0, "mean_absolute_difference_in_changes_between_members_as_percent_of_their_mean_size": null}, "HISS against HSE06": {"on_each_member's_sign": {"agree": 3, "disagree": 0}, "on_each_pair's_order": {"agree": 0, "disagree": 1, "too_close_to_tell": 2}, "mean_difference": -0.0733, "mean_absolute_difference_as_percent_of_the_mean_size": 32.2, "mean_absolute_difference_in_changes_between_members_as_percent_of_their_mean_size": null}, "r²SCAN against HSE06": {"on_each_member's_sign": {"agree": 0, "disagree": 3}, "on_each_pair's_order": {"agree": 1, "disagree": 0, "too_close_to_tell": 2}, "mean_difference": -0.4, "mean_absolute_difference_as_percent_of_the_mean_size": 137.9, "mean_absolute_difference_in_changes_between_members_as_percent_of_their_mean_size": null}}}, {"quantity": "the mean of the two charges' relaxation energies, in eV", "methods_and_checks": ["DFT, in supercells of 120 to 224 sites, with the screened hybrid HSE06, r²SCAN with 1/ε∞ of exact exchange (DD-r²SCAN), the middle-range hybrid HISS and plain r²SCAN. Each has its own band edges and its own curves, along the line between the two charges' minima. A small v is a vacancy. These missed their lab check: 20 in HSE06, mostly in GaN, were too large by 0.17 eV on average (53% of their mean), as an offset and not a factor, though changes within a host were good to 28%."], "members": [{"member": "v_C", "HSE06": 0.12, "DD-r²SCAN": 0.12, "HISS": 0.13, "r²SCAN": 0.11}, {"member": "v_C–v_C", "note": "Its own record has further notes.", "HSE06": 0.11, "DD-r²SCAN": 0.11, "HISS": 0.13, "r²SCAN": 0.09}, {"member": "O_C–v_C", "note": "Its own record has further notes.", "HSE06": 0.12, "DD-r²SCAN": 0.12, "HISS": 0.13, "r²SCAN": 0.11}], "agreement": {"margin": 0.03, "all methods": {"on_each_member's_sign": {"agree": 3, "disagree": 0}, "on_each_pair's_order": {"agree": 0, "disagree": 0, "too_close_to_tell": 3}}, "DD-r²SCAN against HSE06": {"on_each_member's_sign": {"agree": 3, "disagree": 0}, "on_each_pair's_order": {"agree": 0, "disagree": 0, "too_close_to_tell": 3}, "mean_difference": 0.0, "mean_absolute_difference_as_percent_of_the_mean_size": 0.0, "mean_absolute_difference_in_changes_between_members_as_percent_of_their_mean_size": null}, "HISS against HSE06": {"on_each_member's_sign": {"agree": 3, "disagree": 0}, "on_each_pair's_order": {"agree": 0, "disagree": 0, "too_close_to_tell": 3}, "mean_difference": 0.0133, "mean_absolute_difference_as_percent_of_the_mean_size": 11.4, "mean_absolute_difference_in_changes_between_members_as_percent_of_their_mean_size": null}, "r²SCAN against HSE06": {"on_each_member's_sign": {"agree": 3, "disagree": 0}, "on_each_pair's_order": {"agree": 0, "disagree": 0, "too_close_to_tell": 3}, "mean_difference": -0.0133, "mean_absolute_difference_as_percent_of_the_mean_size": 11.4, "mean_absolute_difference_in_changes_between_members_as_percent_of_their_mean_size": null}}}, {"quantity": "the classical barrier to capturing a hole, in eV, where the level is in the gap and the curves give one under 2.5", "methods_and_checks": ["DFT, in supercells of 120 to 224 sites, with the screened hybrid HSE06, r²SCAN with 1/ε∞ of exact exchange (DD-r²SCAN), the middle-range hybrid HISS and plain r²SCAN. Each has its own band edges and its own curves, along the line between the two charges' minima. A small v is a vacancy. These missed their lab check: half of 16 in HSE06 were 0.12 to 2.3 eV where the measured activation energy is under 0.09, so a high one doesn't show that the real capture is slow."], "members": [{"member": "v_C", "HSE06": 0.04, "DD-r²SCAN": 0.02, "HISS": 0.05}, {"member": "v_C–v_C", "note": "Its own record has further notes.", "HSE06": 0.08, "DD-r²SCAN": 0.01, "HISS": 0.01}, {"member": "O_C–v_C", "note": "Its own record has further notes.", "HSE06": 0.09, "DD-r²SCAN": 0.01, "HISS": 0.0}], "agreement": {"margin": 0.03, "all methods": {"on_each_member's_sign": {"agree": 0, "disagree": 0, "too_close_to_tell": 3}, "on_each_pair's_order": {"agree": 0, "disagree": 2, "too_close_to_tell": 1}}, "DD-r²SCAN against HSE06": {"on_each_member's_sign": {"agree": 0, "disagree": 0, "too_close_to_tell": 3}, "on_each_pair's_order": {"agree": 0, "disagree": 0, "too_close_to_tell": 3}, "mean_difference": -0.0567, "mean_absolute_difference_as_percent_of_the_mean_size": 81.0, "mean_absolute_difference_in_changes_between_members_as_percent_of_their_mean_size": 120.0}, "HISS against HSE06": {"on_each_member's_sign": {"agree": 1, "disagree": 0, "too_close_to_tell": 2}, "on_each_pair's_order": {"agree": 0, "disagree": 2, "too_close_to_tell": 1}, "mean_difference": -0.05, "mean_absolute_difference_as_percent_of_the_mean_size": 81.0, "mean_absolute_difference_in_changes_between_members_as_percent_of_their_mean_size": 200.0}}}]}